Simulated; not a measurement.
{"formula": "Cs2TeS3", "space_group": "P2_1/c", "property": "orbital make-up of the electronic states", "method": {"name": "r²SCAN+rVV10, with Löwdin's projections of the states", "program": "our DFT code", "known_error": "In our tests on 61 crystals, our DFT code and VASP agreed within 0.05 eV on a centre and 1 point on a share nine times in ten, but another choice of orbitals often changes a share by 10 to 60% of itself, and typically moves a centre by 0.1 eV, or by 0.3 for an early metal's d and 0.7 for a metal's p."}, "notes": ["Our DFT code projects the states on free atoms' orbitals, made orthogonal by Löwdin's method, and our own script averages over energy, so counts and shares are approximate.", "A shell's centre is the mean energy of the middle 80% of its filled states, over all its element's atoms, and its marks are the means around their 10% and 90% points. Its count includes its share of the bonds, so a formally empty shell has one too.", "Energies are from the valence-band top, and states are counted down to −17 eV. A shell may have gaps between its marks, so its centre is a mean and needn't be a level. Weight in a distant band can pull a mark far out, and the centre too.", "The shares of the highest filled and the lowest empty state are means over any states that are degenerate with them. Those within 0.3 eV can differ, since a flatter band nearby can outweigh that state.", "The rest of the states lies in shells that aren't named, such as most elements' outer s, or in no orbital, as between the atoms. Most metals' empty p shells aren't projected on, so their neighbours' counts and shares take in part of that weight.", "The empty d shell of Cs isn't projected on, so the other atoms' shares take in part of that weight.", "These states are calculated without spin–orbit coupling, which would split Cs 5p and Te 5p.", "The remaining notes are on the crystal's structure and ground state.", "The gap in r²SCAN+rVV10 is typically 20 to 30% too narrow, by our tests."], "structure": {"cell": {"a": 9.943, "b": 12.606, "c": 16.916, "beta": 124.8}, "sites": [["Cs", "4e", 0.1132, 0.1463, 0.0907], ["Cs", "4e", 0.1783, 0.1338, 0.8546], ["Cs", "4e", 0.1952, 0.587, 0.128], ["Cs", "4e", 0.3786, 0.7255, 0.417], ["Te", "4e", 0.2128, 0.03, 0.3873], ["Te", "4e", 0.4594, 0.6137, 0.7041], ["S", "4e", -0.0014, 0.6173, 0.2507], ["S", "4e", 0.073, 0.6172, 0.8933], ["S", "4e", 0.2012, 0.6379, 0.6758], ["S", "4e", 0.2552, 0.1391, 0.5128], ["S", "4e", 0.408, 0.5108, 0.5733], ["S", "4e", 0.4606, 0.2228, 0.3232]], "relaxed_in": "r²SCAN+rVV10", "starting_structure": "a calculated one from the Materials Project"}, "values": {"filled_shells": {"Cs 5p": {"electrons_per_atom": 6.0, "centre_eV": -7.41, "lower_mark_eV": -7.7, "upper_mark_eV": -7.1}, "Te 5s": {"electrons_per_atom": 1.7, "centre_eV": -11.6, "lower_mark_eV": -14.2, "upper_mark_eV": -5.4}, "Te 5p": {"electrons_per_atom": 3.2, "centre_eV": null, "lower_mark_eV": null, "upper_mark_eV": -2.4}, "S 3p": {"electrons_per_atom": 4.9, "centre_eV": -1.27, "lower_mark_eV": -4.4, "upper_mark_eV": -0.2}}, "shares_within_0.3_eV_of_the_valence_band_top_percent": {"S 3p": 88, "Te 5p": 5, "Te 5s": 3, "the rest": 4}, "shares_within_0.3_eV_of_the_conduction_band_bottom_percent": {"S 3p": 43, "Te 5p": 32, "Te 5s": 7, "the rest": 19}, "shares_of_the_highest_filled_state_percent": {"S 3p": 83, "Te 5p": 8, "Te 5s": 5, "the rest": 5}, "shares_of_the_lowest_empty_state_percent": {"S 3p": 44, "Te 5p": 30, "Te 5s": 8, "the rest": 18}}, "ground_state": {"method": "r²SCAN+rVV10", "program": "our DFT code", "energy_above_hull_meV_per_atom": 0, "magnetic_order": "none"}, "notes_on_the_results": {"notes": ["Part of Te 5p lies far down, among the s bands, which pull its lower mark down to −11.6 eV, and can pull its centre too, which comes out at −4.48 eV, so neither is given as a value.", "The highest energy at which Cs 5p holds most of the states is −7.02 eV, and the next band begins 3.00 eV above that."]}, "run_times": {"this_property": ["Our DFT code, r²SCAN+rVV10 single point with density of states (48 atoms, 3×3×3 k-mesh, 120-point k-mesh for the density of states): 6.5 min on 16 vCPUs (AMD EPYC)."]}}